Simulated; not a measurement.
{"formula": "WIr", "space_group": "Pmma", "property": "plasma frequency and Fermi velocity", "method": {"name": "r²SCAN", "program": "The DFT code and BoltzTraP2 26.3.1", "known_error": "In our tests on 28 metals, its plasma frequencies missed the measured ones by 13% in the median and were mostly too high, most of all in the magnets Fe and FeSn, at 1.7 and 2.6 times the measured."}, "notes": ["BoltzTraP2 interpolated the bands from 540 irreducible k-points. The sums over the Fermi surface are at 300 K, without spin–orbit coupling. The plasma frequency is Drude's, unscreened. All electrons are taken to have one mean free path λ, which isn't calculated. Correlations that make electrons heavier are left out."], "structure": {"cell": {"a": 4.456, "b": 2.766, "c": 4.827}, "sites": [["W", "2e", 0.25, 0, 0.1724], ["Ir", "2f", 0.25, 0.5, 0.6768]], "relaxed_in": "r²SCAN", "starting_structure": "a measured one from the Crystallography Open Database"}, "values": {"plasma_frequency_eV": 6.59, "rms_fermi_velocity_1e5_m_per_s": 6.46, "resistivity_times_mean_free_path_1e-16_ohm_m2": 7.73, "lowest_plasma_frequency_eV": 6.26, "highest_plasma_frequency_eV": 7.01, "resistivity_times_mean_free_path_along_best_axis_1e-16_ohm_m2": 6.78, "resistivity_times_mean_free_path_along_worst_axis_1e-16_ohm_m2": 9.12}, "ground_state": {"method": "r²SCAN", "program": "dft", "energy_above_hull_meV_per_atom": 0, "magnetic_order": "none"}, "notes_on_the_results": {"notes": ["The plasma frequency is 7.01 eV along b, 6.46 along a and 6.26 along c, with a root mean square of 6.59.", "The resistivity times λ is 6.78 × 10⁻¹⁶ Ω m² along b, 7.63 along a and 9.12 along c, with a harmonic mean of 7.73."]}, "run_times": {"this_property": ["r²SCAN single point with band energies, 3 runs (4 atoms, 672 k-points): from 12 s (bands at 208 k-points) to 22 s (bands at 540 k-points) on 4 vCPUs (Intel Xeon), summing to 52 s.", "BoltzTraP2, band interpolation and Boltzmann transport, 2 runs (4 atoms, 7 bands): 20 s (540 irreducible k-points) and 22 s (208 irreducible k-points) on 4 vCPUs (AMD EPYC).", "Together these used 6.3 vCPU-minutes."]}}